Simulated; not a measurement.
{"film": "amorphous In–Ga–Zn oxide (In:Ga:Zn = 1:3:6)", "defect": "an oxygen vacancy", "method": "Plane-wave PAW DFT in VASP 6.6.1, with the potentials In_d, Ga_d_GW, Zn, O and H, at 450 eV, in a periodic amorphous cell of about 72 metal atoms, made self-consistent at the one k-point (¼, ¼, ¼). Each run begins with a rough one in PBEsol, which in a charged cell gives a BRMIX warning, as it starts from neutral atoms. Every run is a single point at a structure that r²SCAN relaxed in our DFT code, in a cell that a learned potential had quenched. A defect's structure is a minimum from a search about one site. It needn't be the lowest there, nor its charge the stable one. The cell has one defect for about 100 O, and a uniform background cancels any charge. Its O are matched to the perfect film's by the least movement, which also names any vacant site, and a distance from the defect is from the nearest of that site and its H. r²SCAN and LAK are meta-GGAs, and HSE06 is a screened hybrid. A shift is a core electron's binding energy, as XPS sees it, less its element's mean in the perfect cell. An initial-state shift has no hole, and is that of the depth of r²SCAN's 1s level, for the metals too. A shift with the hole comes from the cost in total energy of taking an electron from one atom's O 1s, In 3d, Ga 2p or Zn 2p shell and out of the cell, while the valence electrons relax, without spin, and the atoms and the other core electrons are held. That cost less the 1s level's depth is set against its mean over eight O, or two atoms of that metal, drawn at random from the perfect cell, and the difference is added to the initial-state shift. A defect's cell is aligned with the perfect one on the levels of the half of the atoms that lie furthest from the defect. The atoms described are any hydroxyl's O, the nearest metal to any H on metal and, where electrons are trapped, the nearby metal or pair of metals whose spheres gain most s electrons in r²SCAN. Beside an H, those must also match the metals that hold the electrons in our DFT code. If that leaves no O or no metal, the most changed one is added, which is that within 4 Å whose 1s level the defect moves most, up or down. In, Ga and Zn count as bonded to O within 2.65, 2.35 and 2.5 Å, and to H within 2.45, 2.2 and 2.25, and H to O within 1.3.", "film's_making": "The film is modelled by 8 cubic, periodic and stoichiometric cells of 154 atoms, with no surface and no hydrogen of their own. A learned potential cooled each from a melt, at 10 K/ps from 1,900 to 700 K, at no pressure. r²SCAN relaxed the cells to zero pressure, though a cube keeps a shear stress of about 1 GPa, and aged them: it put a vacancy (neutral, and +2) or a proton at each O, or a hydride beside each metal atom, relaxed, undid that and relaxed again, and kept any form that was over 0.04 eV lower with no O–O or metal–metal bond. A wider search can still find lower ones. A sputtered or ALD film isn't made so, and its structure may differ.", "known_errors": "An initial-state shift can have the wrong sign beside a defect: in our first 450 or so defects, r²SCAN's hole added 0.4 to 1.0 eV at a hydroxyl, and took 0.3 to 1.0 eV from a metal with trapped electrons, 0.2 ± 0.1 from a hydride's metal and 0.1 ± 0.2 from an O beside a vacancy. Beside a charged defect that was alone, with no free carriers, the shifts would be roughly 0.2 eV higher for each positive charge and lower for each negative one, which can be 100% of them, and that isn't added. The few drawn atoms leave the zero of the shifts with a hole unsure by about 0.04 eV, or 8% of a shift of 0.5 eV. In five defects' cells, a cutoff of 600 eV or four k-points moved r²SCAN's shifts by at most 0.01 eV, or 2% of their mean size. Between gases, such shifts were within about 5% of those of PySCF with all electrons, though each metal had only two or three gases. No larger cell was tried, and no second code has repeated a film.", "lab_check": "Against hydroxyls' measured O 1s shifts in eight crystalline hydroxides and oxyhydroxides, r²SCAN's were 14% (0.16 eV) off on average, mostly too small, which passes our bar of 25%. LAK's and HSE06's were 12% off. In amorphous InGaZnO₄, ZnGa₂O₄ and ZnAl₂O₄, seven separations of O 1s from a metal's line, less the same in that metal's own oxide, were 92% (0.23 eV) off in r²SCAN, which misses that bar, though the sources themselves scatter by 0.1 to 0.3 eV. The shifts of metal–metal bonds in GaSe and InSe had the right sign and were 33% too small, but are too few for a test. No shift at a vacancy or a hydride was checked.", "series": "XPS shifts: oxygen vacancies in amorphous In–Ga–Zn oxide (In:Ga:Zn = 1:3:6)", "cell": {"name": "cell 3, site 132", "atoms_with_no_defect": "In7 Ga21 Zn42 O84", "side_Å": 12.53, "film's_density_g/cm³": 5.44}, "charge": "+2", "metals_about_the_vacant_site_in_the_perfect_film": "Ga2Zn", "atoms_within_4_Å_of_the_defect_or_described_below,_by_their_numbers_in_this_cell,_xyz_in_Å": "the vacant site: 0.00 0.00 0.00; O 94: 0.65 1.03 1.32; Ga 10: 1.20 1.31 -0.43; Zn 59: 0.75 -0.95 1.55; O 101: 1.68 0.05 -1.60; O 106: -0.54 -2.45 0.49; Ga 27: -2.11 -1.72 -0.22; O 97: -0.06 2.50 -1.18; O 77: -2.72 -0.26 0.68; O 108: 2.13 -1.93 0.59; Zn 36: 0.96 -2.75 -0.84; O 78: -0.48 -1.02 3.01; O 122: -1.99 -1.55 -2.01; Zn 40: -2.33 -0.27 2.57; Zn 33: -1.96 2.46 -1.56; O 92: 2.57 2.47 0.17; O 116: 0.73 -2.35 -2.72; Zn 29: 3.29 -1.07 -1.41; In 5: 0.98 3.15 1.75; In 6: 1.25 -0.29 -3.59", "about_this_form": ["The film doesn't go back once this defect is undone, so its changes include a lasting rearrangement."], "atoms": [{"line": "O 1s of atom 122", "is": "the most changed O within 4 Å", "neighbours_(and_how_many_O_each_metal_has)": "Ga at 1.80 Å (4 O), Ga at 1.85 Å (4 O), Zn at 2.06 Å (4 O)", "from_the_defect_Å": 3.22, "in_the_perfect_film": "Ga at 1.87 Å (4 O), Ga at 1.91 Å (4 O), Ga at 1.91 Å (4 O)", "moved_from_there_Å": 0.65, "initial-state_shift_in_r²SCAN_eV": -0.12, "of_which_the_change_from_the_perfect_film_eV": -0.76, "shift_with_the_hole_eV": {"r²SCAN": 0.05, "LAK": 0.08, "HSE06": 0.03}}, {"line": "In 3d of atom 5", "is": "the most changed metal within 4 Å", "neighbours": "O at 2.10, 2.12, 2.16, 2.19 and 2.35 Å; nearest metal Ga at 2.87 Å", "from_the_defect_Å": 3.74, "in_the_perfect_film": "O at 2.11, 2.11, 2.12, 2.20 and 2.24 Å; nearest metal Zn at 3.13 Å", "moved_from_there_Å": 0.15, "initial-state_shift_in_r²SCAN_eV": 0.64, "of_which_the_change_from_the_perfect_film_eV": 0.44, "shift_with_the_hole_eV": {"r²SCAN": 0.53, "LAK": 0.55, "HSE06": 0.6}}], "other_atoms_within_4_Å": {"columns": "the atom (and its neighbours), its distance from the defect in Å, its initial-state shift in r²SCAN, and the change in that from the perfect film, in eV", "rows": ["O 94 (InGaZn, was InZn2) 1.80 -0.10 0.34", "Ga 10 (4 O) 1.82 -0.10 -0.01", "Zn 59 (4 O) 1.97 0.31 0.29", "O 101 (InGaZn) 2.32 -0.02 0.17", "O 106 (Ga2Zn2, was Ga2Zn) 2.56 0.40 0.41", "Ga 27 (4 O) 2.73 0.00 0.05", "O 97 (Ga2Zn) 2.77 0.42 -0.03", "O 77 (GaZn2) 2.81 0.03 0.11", "O 108 (InZn4, was Zn4) 2.93 0.03 0.07", "Zn 36 (4 O) 3.03 0.22 0.16", "O 78 (Zn4) 3.22 0.08 0.34", "Zn 40 (4 O) 3.48 0.01 0.22", "Zn 33 (4 O) 3.51 0.25 0.07", "O 92 (InGaZn2) 3.56 0.08 -0.21", "O 116 (InGaZn2) 3.67 -0.39 -0.12", "Zn 29 (5 O) 3.74 -0.08 -0.10", "In 6 (6 O) 3.81 -0.02 0.04"]}, "initial-state_shifts_in_r²SCAN_of_the_cell's_83_O": {"mean_change_from_the_perfect_film_of_the_10_within_4_Å_eV": 0.03, "greatest_eV": {"here": 1.24, "at_the_same_sites_in_the_perfect_film": 1.12}, "number_over_+0.8_eV": {"here": 1, "at_the_same_sites_in_the_perfect_film": 1}}, "rough_addition_to_the_shifts_beside_the_defect_if_it_were_alone,_with_no_background_or_free_carriers,_as_a_point_charge_in_the_film's_calculated_static_permittivity_eV": 0.46, "mean_seconds_for_one_hole_on_16_vCPUs,_with_the_last_two_starting_from_r²SCAN's_orbitals": {"the start in PBEsol": 224, "r²SCAN": 309, "LAK": 470, "HSE06": 2102}, "run_times": ["r²SCAN ground state, with core levels and field gradients, in VASP, 2 runs (153 to 154 atoms): 355 to 570 s each on 16 vCPUs (AMD EPYC, Intel Xeon).", "single points with a core hole in r²SCAN, then LAK, then HSE06, in VASP, 2 runs (153 atoms): 2,597 to 3,616 s each on 16 vCPUs (AMD EPYC, Intel Xeon).", "LAK ground state, with core levels and field gradients, in VASP (153 atoms): 786 s on 16 vCPUs (AMD EPYC).", "HSE06 ground state, with core levels and field gradients, in VASP (153 atoms): 2,607 s on 16 vCPUs (AMD EPYC)."]}